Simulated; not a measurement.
{"material": "amorphous SiO₂/largely crystalline HfO₂ with an oxide layer of 75% Sc and 25% Gd", "family": "dipole layers between amorphous silica and largely crystalline hafnia", "design": {"dopant": "Sc", "codopant": "Gd", "share": 25}, "added_cations_1e14_per_cm2": {"Gd": 1.81, "Sc": 5.44}, "method": "Learned potentials made this structure. NEP89 quenched the two films, and PET-MAD relaxed them, and then, with every mass set to 25 u, melted the middle of the stack at 5000 K, held it at 3200 K for 4.5 ps, cooled it to 1400 K in 9 ps and then to 100 K, and relaxed it. r²SCAN in VASP at 420 eV (PAW, Γ point, dipole correction) then relaxed it for up to 12 steps, towards 0.12 eV/Å. Atoms tagged 0 stayed where the potentials put them, and those tagged 2 moved as one body. A threshold shift is the vacuum step of a blank, which is the same stack with a layer of HfO₂, less this stack's. The learned potential is poor for open 4f shells, so it melted Y in place of Gd, and only the DFT relaxation tells the two apart. There Gd is trivalent, with its 4f electrons held in the core, so their levels are left out of the gap. Our DFT code has no PAW file of Eu, Gd or Yb with 4f in the core, so VASP calculated these cells. The undoped ones are our DFT code's.", "check_against_measurements": "This method missed its check: for six elements, differences between mean shifts were 0.32 V off, where 0.25 was allowed and predicting no change gives 0.44. That supports a large change's direction, and not its size. The other quantities are unchecked. Measured with Gd alone, in other stacks: about −0.35 V from a cap of unknown dose, though +0.11 V without the gate's silicon overlayer (Caraveo-Frescas et al., Applied Physics Letters, 2012). Measured with Sc alone, in other stacks: −0.05 V for a whole film of its oxide, with fixed charge taken out (Adachi et al., ECS Transactions 11(4), 157, 2007).", "limits": "There is no silicon channel, gate metal or fixed charge, and the layer was put at the interface by hand. The potentials have no explicit long-range electrostatics. PET-MAD's energies favour large dipoles more than r²SCAN's do, so it probably exaggerates differences between layers. The slab's free faces can set its gap. The melt's height is fixed by an assumed volume for each oxide, which the added thickness mostly repeats.", "note": "This is one small glass. Its step scatters from glass to glass by 0.6 to 1.2 V, depending on the layer, so only the mean of many is a prediction. A state's shares are of its weight inside VASP's PAW spheres, and another division would give other shares.", "zero_of_the_shifts": "The blank only adds HfO₂ to HfO₂, which should shift nothing, yet its vacuum step lies 0.26 ± 0.05 V from that of the stack with no layer, for an unknown cause. So the zero of these shifts is unsure by about that much, and those from the blank were mostly more negative than the measured ones.", "threshold_shift_of_all_cells_V": {"mean": -0.302, "standard_error": 0.073, "cells": 128, "mean_from_the_stack_with_no_layer": -0.037}, "r2SCAN": {"vacuum_step_hafnia_less_silica_eV": -0.396, "slab_gap_eV": 3.644, "highest_filled_state_shares": {"O": 0.91, "Si": 0.0, "Hf": 0.08, "Gd": 0.0, "Sc": 0.01}, "lowest_empty_state_shares": {"O": 0.08, "Si": 0.0, "Hf": 0.1, "Gd": 0.01, "Sc": 0.81}, "threshold_shift_V": -0.659, "largest_force_left_eV_per_angstrom": 0.184, "dopants": {"Gd": {"effective_coordination_number": 5.28, "oxygen_bond_angstrom": 2.294, "share_of_its_oxygens_on_Si": 0.5, "share_of_its_oxygens_on_Hf": 0.75}, "Sc": {"effective_coordination_number": 4.75, "oxygen_bond_angstrom": 2.092, "share_of_its_oxygens_on_Si": 0.38, "share_of_its_oxygens_on_Hf": 0.77}}, "Si_O_Si_bridges": 41, "oxygens_on_one_Si": 15, "O_O_bonds": 0}, "structure_from_the_learned_potentials": {"cell_angstrom": [10.5, 10.5, 29.0], "elements": "O Si O O O Si Si Si Si O O Si O O Si O O Si O O O Si O O O O O Si Si Si O O O O O Si O Si O Si O O O Si Si O O O Si Si O O Si O Si O O O O O O Si O O Si O O O O O O Si Hf O O Hf O Hf O Hf O O Hf O Hf O O O O O Hf Hf Hf O O Hf O O O Hf O Hf O Hf O O O O Hf Hf Hf Hf O Hf O O O Hf O O O O O Hf O Hf O O O O Hf O O O O Hf O O O O O Hf O O O Gd O Sc O O Gd O O O Sc O O O O Sc Sc O Sc Sc", "tags": "00010110100001111010110111100011010001011100000110011110100001100101011122221121112222111111222122112222111122111222211221212211111221112122221111111111111111111111", "positions_angstrom": [[9.705, 2.914, 5.337], [5.353, 4.503, 6.748], [2.316, 9.972, 5.862], [6.204, 3.701, 10.773], [0.91, 6.389, 7.678], [8.852, 6.112, 12.239], [1.393, 2.192, 12.789], [0.956, 6.766, 6.078], [0.281, 9.25, 16.015], [6.154, 0.969, 7.943], [7.594, 1.298, 5.775], [10.492, 2.656, 8.488], [0.578, 3.699, 7.392], [7.367, 8.69, 10.307], [5.179, 3.979, 12.02], [1.665, 7.638, 9.771], [1.726, 10.072, 10.27], [9.18, 1.547, 6.114], [5.357, 10.13, 10.135], [6.654, 5.392, 6.369], [3.723, 4.119, 11.322], [2.252, 1.109, 9.978], [1.204, 1.643, 8.865], [5.44, 5.877, 15.476], [5.28, 8.212, 11.953], [1.639, 1.178, 14.016], [8.73, 4.471, 12.081], [7.882, 5.614, 7.374], [3.874, 9.891, 6.398], [2.011, 6.292, 8.863], [0.647, 4.575, 11.288], [6.005, 6.187, 10.042], [5.508, 2.968, 6.231], [2.43, 6.127, 12.459], [10.183, 0.298, 5.764], [0.75, 9.684, 6.327], [4.953, 0.424, 5.696], [8.417, 7.707, 9.578], [9.308, 1.839, 7.712], [2.201, 4.666, 11.722], [9.759, 8.635, 9.558], [5.179, 5.514, 12.713], [0.666, 5.363, 5.255], [6.073, 1.426, 6.378], [3.725, 6.947, 6.561], [9.153, 5.271, 6.53], [5.13, 4.514, 8.369], [2.436, 5.234, 9.915], [9.899, 3.583, 11.396], [10.303, 4.247, 6.071], [4.221, 5.457, 6.103], [9.732, 3.106, 9.853], [0.83, 9.002, 9.407], [7.652, 6.678, 13.217], [6.308, 4.718, 9.491], [3.804, 10.355, 7.963], [10.304, 2.364, 12.407], [2.442, 7.147, 5.625], [4.506, 8.368, 6.324], [0.769, 9.697, 7.961], [0.193, 8.203, 5.861], [6.229, 9.343, 11.244], [6.652, 10.342, 12.444], [7.91, 7.113, 8.025], [4.909, 0.551, 8.912], [10.478, 0.346, 16.14], [7.689, 4.542, 8.595], [3.798, 1.542, 9.613], [3.37, 6.848, 8.157], [2.131, 1.759, 11.438], [8.813, 6.569, 10.676], [6.408, 10.387, 14.084], [0.944, 6.475, 23.306], [0.936, 2.473, 21.738], [0.944, 4.998, 21.922], [4.442, 1.221, 23.319], [6.197, 1.271, 19.721], [4.411, 7.613, 19.496], [2.694, 5.324, 23.738], [7.819, 2.599, 19.603], [6.496, 8.822, 14.581], [8.031, 5.701, 16.18], [6.192, 3.884, 22.212], [6.194, 0.073, 23.745], [0.941, 1.218, 23.318], [7.94, 10.252, 21.924], [2.036, 3.666, 13.14], [6.026, 3.267, 15.882], [2.867, 8.993, 20.003], [9.365, 8.56, 15.817], [7.728, 2.078, 16.28], [2.56, 10.024, 18.322], [7.943, 6.474, 23.309], [4.439, 7.722, 21.731], [0.942, 10.253, 21.917], [9.669, 4.875, 17.112], [2.691, 2.515, 23.693], [7.938, 2.474, 21.733], [9.416, 5.996, 18.631], [1.702, 6.683, 14.318], [6.195, 7.764, 23.686], [7.942, 1.223, 23.317], [4.443, 10.249, 21.93], [2.692, 3.882, 22.217], [9.65, 2.948, 15.999], [3.754, 1.25, 18.449], [7.769, 3.74, 17.842], [3.076, 2.996, 15.95], [6.192, 9.136, 22.214], [9.692, 9.139, 22.203], [6.235, 10.108, 18.516], [2.803, 4.803, 17.401], [7.863, 9.138, 18.069], [4.443, 6.469, 23.313], [2.686, 7.767, 23.684], [9.685, 2.518, 23.695], [7.938, 7.724, 21.724], [0.964, 2.684, 19.599], [2.733, 3.521, 20.033], [9.694, 5.329, 23.736], [4.442, 4.998, 21.923], [0.904, 8.993, 17.531], [9.693, 7.769, 23.674], [6.322, 5.112, 17.173], [4.439, 2.47, 21.733], [2.691, 9.135, 22.209], [6.167, 0.9, 16.986], [9.671, 3.394, 20.042], [6.065, 6.508, 18.605], [6.104, 8.799, 20.114], [5.568, 7.203, 13.905], [9.694, 0.074, 23.734], [6.193, 5.323, 23.737], [0.185, 5.993, 15.705], [4.496, 9.077, 18.035], [4.596, 2.669, 19.617], [2.688, 0.072, 23.737], [2.808, 5.543, 15.524], [7.942, 5.001, 21.921], [0.945, 7.723, 21.72], [6.189, 2.515, 23.688], [9.691, 3.886, 22.217], [8.51, 1.288, 18.213], [3.158, 6.355, 18.533], [4.844, 0.333, 14.499], [8.108, 7.464, 19.507], [4.581, 4.008, 17.984], [8.942, 6.942, 14.897], [3.613, 7.895, 14.167], [1.039, 3.817, 17.819], [4.153, 6.676, 10.87], [7.504, 0.895, 14.706], [5.176, 3.011, 13.268], [10.15, 6.579, 13.175], [4.381, 1.485, 16.35], [6.231, 3.799, 20.103], [2.804, 0.135, 16.278], [1.285, 8.681, 14.837], [0.995, 0.866, 18.872], [0.976, 1.991, 15.848], [4.469, 4.116, 14.746], [9.578, 9.12, 20.077], [9.677, 10.081, 18.438], [3.028, 9.879, 14.47]]}, "structure_after_r2SCAN": {"cell_angstrom": [10.5, 10.5, 29.0], "elements": "O Si O O O Si Si Si Si O O Si O O Si O O Si O O O Si O O O O O Si Si Si O O O O O Si O Si O Si O O O Si Si O O O Si Si O O Si O Si O O O O O O Si O O Si O O O O O O Si Hf O O Hf O Hf O Hf O O Hf O Hf O O O O O Hf Hf Hf O O Hf O O O Hf O Hf O Hf O O O O Hf Hf Hf Hf O Hf O O O Hf O O O O O Hf O Hf O O O O Hf O O O O Hf O O O O O Hf O O O Gd O Sc O O Gd O O O Sc O O O O Sc Sc O Sc Sc", "tags": "00010110100001111010110111100011010001011100000110011110100001100101011122221121112222111111222122112222111122111222211221212211111221112122221111111111111111111111", "positions_angstrom": [[9.705, 2.914, 5.337], [5.353, 4.503, 6.748], [2.316, 9.972, 5.862], [6.246, 3.634, 10.726], [0.91, 6.389, 7.678], [8.906, 6.045, 12.144], [1.496, 2.188, 12.788], [0.956, 6.766, 6.078], [0.617, 9.152, 15.853], [6.154, 0.969, 7.943], [7.594, 1.298, 5.775], [10.492, 2.656, 8.488], [0.578, 3.699, 7.392], [7.373, 8.685, 10.16], [5.22, 3.914, 11.963], [1.714, 7.648, 9.77], [1.768, 10.085, 10.254], [9.18, 1.547, 6.114], [5.332, 10.12, 10.144], [6.654, 5.392, 6.369], [3.787, 4.164, 11.253], [2.277, 1.129, 9.955], [1.204, 1.643, 8.865], [5.772, 5.799, 15.433], [5.4, 8.196, 11.944], [1.87, 1.159, 13.967], [8.759, 4.403, 12.049], [7.882, 5.614, 7.374], [3.874, 9.891, 6.398], [2.011, 6.292, 8.863], [0.682, 4.526, 11.298], [6.028, 6.146, 10.066], [5.508, 2.968, 6.231], [2.512, 6.116, 12.415], [10.183, 0.298, 5.764], [0.75, 9.684, 6.327], [4.953, 0.424, 5.696], [8.457, 7.686, 9.535], [9.308, 1.839, 7.712], [2.246, 4.647, 11.684], [9.812, 8.6, 9.592], [5.269, 5.398, 12.763], [0.666, 5.363, 5.255], [6.073, 1.426, 6.378], [3.725, 6.947, 6.561], [9.153, 5.271, 6.53], [5.13, 4.514, 8.369], [2.395, 5.199, 9.886], [9.948, 3.515, 11.416], [10.303, 4.247, 6.071], [4.221, 5.457, 6.103], [9.753, 3.065, 9.868], [0.864, 9.006, 9.411], [7.715, 6.59, 13.137], [6.318, 4.689, 9.487], [3.804, 10.355, 7.963], [10.392, 2.32, 12.441], [2.442, 7.147, 5.625], [4.506, 8.368, 6.324], [0.769, 9.697, 7.961], [0.193, 8.203, 5.861], [6.305, 9.32, 11.172], [6.898, 10.277, 12.321], [7.91, 7.113, 8.025], [4.909, 0.551, 8.912], [10.79, 0.231, 16.052], [7.689, 4.542, 8.595], [3.818, 1.576, 9.574], [3.37, 6.848, 8.157], [2.182, 1.797, 11.397], [8.792, 6.498, 10.584], [6.728, 10.285, 13.962], [1.344, 6.244, 23.075], [1.335, 2.242, 21.507], [1.343, 4.767, 21.691], [4.842, 0.99, 23.087], [6.628, 1.098, 19.504], [4.804, 7.423, 19.306], [3.093, 5.093, 23.507], [8.23, 2.438, 19.39], [6.811, 8.729, 14.482], [8.38, 5.593, 16.044], [6.591, 3.653, 21.981], [6.594, -0.158, 23.514], [1.34, 0.987, 23.087], [8.34, 10.02, 21.693], [2.126, 3.669, 13.111], [6.438, 3.15, 15.672], [3.272, 8.807, 19.8], [9.69, 8.471, 15.747], [8.133, 1.948, 16.087], [2.958, 9.827, 18.129], [8.342, 6.243, 23.078], [4.838, 7.491, 21.5], [1.342, 10.022, 21.686], [10.03, 4.742, 16.876], [3.09, 2.284, 23.461], [8.337, 2.243, 21.501], [9.86, 5.781, 18.45], [2.071, 6.604, 14.334], [6.594, 7.533, 23.455], [8.341, 0.992, 23.085], [4.843, 10.018, 21.698], [3.092, 3.652, 21.985], [10.031, 2.842, 15.816], [4.244, 0.989, 18.272], [8.155, 3.588, 17.647], [3.448, 2.868, 15.863], [6.591, 8.905, 21.983], [10.091, 8.908, 21.971], [6.539, 9.939, 18.315], [3.19, 4.582, 17.342], [8.192, 9.029, 17.891], [4.842, 6.238, 23.082], [3.085, 7.536, 23.452], [10.084, 2.288, 23.463], [8.337, 7.493, 21.492], [1.336, 2.501, 19.403], [3.13, 3.306, 19.77], [10.093, 5.098, 23.505], [4.841, 4.767, 21.692], [1.334, 8.823, 17.312], [10.092, 7.538, 23.442], [6.705, 4.942, 17.035], [4.838, 2.239, 21.502], [3.09, 8.904, 21.977], [6.597, 0.775, 16.805], [10.063, 3.216, 19.857], [6.443, 6.322, 18.457], [6.466, 8.636, 19.898], [5.815, 7.107, 13.885], [10.093, -0.156, 23.503], [6.592, 5.092, 23.506], [0.499, 5.938, 15.51], [4.853, 8.846, 17.796], [5.017, 2.454, 19.422], [3.087, -0.159, 23.506], [3.151, 5.421, 15.504], [8.341, 4.77, 21.69], [1.344, 7.492, 21.489], [6.589, 2.284, 23.456], [10.09, 3.655, 21.986], [8.968, 1.188, 18.008], [3.544, 6.131, 18.447], [5.165, 0.225, 14.368], [8.517, 7.281, 19.274], [5.001, 3.798, 17.799], [9.178, 6.915, 14.747], [3.875, 7.808, 14.155], [1.391, 3.609, 17.612], [4.171, 6.717, 10.857], [7.864, 0.783, 14.518], [5.194, 2.86, 13.141], [10.196, 6.565, 13.0], [4.794, 1.359, 16.178], [6.625, 3.6, 19.893], [3.13, 0.055, 16.121], [1.558, 8.629, 14.621], [1.44, 0.714, 18.644], [1.38, 1.879, 15.895], [4.804, 4.038, 14.679], [9.99, 8.95, 19.853], [10.031, 9.936, 18.205], [3.295, 9.84, 14.308]]}, "run_times": ["melt and quench of 2 cells with the learned potential PET-MAD, 64 runs (164 atoms): 2,049 to 6,253 s each on 4 vCPUs (AMD EPYC, Intel Xeon).", "r²SCAN relaxation in VASP, 128 runs (164 atoms): 1,185 to 4,456 s each on 16 vCPUs (AMD EPYC, Intel Xeon).", "HSE06 single point in VASP, 4 runs (164 atoms): 1,251 to 1,996 s each on 16 vCPUs (AMD EPYC, Intel Xeon)."]}